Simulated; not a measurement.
{"formula": "AgAlS2", "space_group": "I-42d", "property": "point defect", "of": {"defect": "Mg on Al's site"}, "method": {"name": "r²SCAN supercell at one k-point, searched from several starting structures in PBEsol, corrected for its size, and set against HSE06's band edges", "program": "VASP 6.6.1, with our DFT code for the band edges and the permittivity, and pydefect 0.10.1 for the correction", "known_error": "Twenty-four acceptors' levels were 0.26 eV from measured ones on average, and mostly too deep; formation energies were 0.5 eV off for Schottky and Frenkel pairs, nearly all in halides, and a like calculation of neutral oxygen vacancies was 0.8 eV off."}, "notes": ["Charges from +3 to −1 were calculated, in a supercell of 48 atoms whose images lie 10.4 Å apart. There, at one mean-value k-point, away from Γ, VASP relaxed 13 defect structures with PBEsol, and then, with r²SCAN, the best at each charge that the defect held. A relaxation stops, often at its first step in the second functional, once it is predicted to gain under 4 meV more in the first or 8 meV in the second, and that gain is counted. One that runs out of steps may have up to 50 meV left. The size correction (after Kumagai and Oba) uses a static permittivity of 7.5 to 7.7 by axis.", "The remaining notes are on the crystal's structure and ground state.", "r²SCAN puts Cu's and Ag's filled d levels too high, so such a compound's gap is typically 0.6 to 1.1 eV too narrow, and can close."], "caution": "Some of these results are doubtful; see the notes after them.", "structure": {"cell": {"a": 5.732, "c": 10.34}, "sites": [["Ag", "4a", 0, 0, 0], ["Al", "4b", 0, 0, 0.5], ["S", "8d", 0.2953, 0.25, 0.125]], "relaxed_in": "r²SCAN", "starting_structure": "a measured one from the Crystallography Open Database"}, "values": {"host_band_gap_eV": 3.15, "stable_charges": [0, -1], "transition_levels": [{"charges": "0/-1", "above_valence_band_eV": 0.3, "below_conduction_band_eV": 2.86, "kind": "probably a shallow acceptor"}], "formation_energy_with_fermi_level_at_valence_band_top_eV": {"0": 1.39, "-1": 1.69}, "formation_energy_with_fermi_level_in_mid_gap_eV": 0.11, "growth_for_these_energies": {"favours_the_defect": "most", "chemical_potentials_from_elements_at_0_K_eV": {"Mg": -3.32, "Al": -3.41}, "in_equilibrium_with": ["solid AgS₂ (structure by analogy)", "solid Ag₂S from the Materials Project", "solid MgS from the Materials Project"]}, "unpaired_electrons": {"0": 1, "-1": 0}}, "ground_state": {"method": "r²SCAN", "program": "our DFT code", "energy_above_hull_meV_per_atom": 0, "magnetic_order": "none"}, "notes_on_the_results": {"notes": ["Aligned by the mean electrostatic potential, HSE06's valence-band top lies 0.56 eV below r²SCAN's, and its conduction-band bottom 0.11 eV above r²SCAN's, whose gap is 2.48 eV with the supercell's settings. Unless it is said below, a deep level stays put while those edges move, so its depth changes by that edge's shift.", "At a charge of 0 the hole has a wide orbital made of the band's own states, so that hole's energy is counted from the valence-band top, and moves with it from r²SCAN to HSE06.", "At a charge of −1, it has 4 S at 2.40 Å, where Al had 4 S at 2.26 Å. At a charge of 0, with one unpaired electron, it has 4 S at 2.41 Å, where Al had 4 S at 2.26 Å.", "The following capture's numbers are only for information, and aren't settled, since a carrier has a wide orbital, which so small a cell confines. At a charge of 0 the defect can capture an electron from the conduction-band bottom, which frees 2.86 eV. The atoms then move, by 0.9 amu^½ Å in mass-weighted distance, and give 0.11 eV to phonons, so the emission peaks at 2.75 eV. Of that relaxation, 0.09 eV is the correction for the cell's size, mostly for the ions' polarisation beyond it. The motion and its forces are only those within the cell. They relax too little within the cell for the phonons' energy to be told from noise, but by a classical estimate the band is 0.18 eV wide at half its height at 300 K. As it came, that energy is 38 meV, for a Huang–Rhys factor of 2.9, which is only for information. The two states' parabolas cross 16.9 eV up, which is the classical barrier to capture without light. Any error in HSE06's gap passes into these energies.", "These further numbers aren't settled. At a charge of 0 the search for a trapped hole found one that is bound by 0.71 eV, but only 21% of it lies on its leading atom. The distortion that traps the hole costs 0.15 eV, so that its light would peak at 2.29 eV.", "With the Fermi level at the valence-band top, the formation energy is 3.03 eV at a charge of +3, 2.21 eV at +2 and 1.51 eV at +1. By these runs those charges are never stable, and in a larger cell the defect may not keep them.", "With the Fermi level less than 1.46 eV below the conduction-band bottom its energy is below zero, so it would form until it had pushed the Fermi level back.", "The level (0/−1) is probably shallow, since nearly all of its depth is the correction for the cell's size. Only the nearest neighbours are listed, so longer bonds may be left out. HSE06 often makes so wide a gap too narrow, by a few tenths of an eV or, in the widest, by over 2 eV, so levels may lie further from one edge or both than is given, and one just inside the true gap may be missed. The edges' error also passes into the formation energies of charged states, and of those with a shallow or localised carrier."]}, "run_times": {"this_property": ["Our DFT code, r²SCAN single point (8 atoms, 75 k-points): 3 s on 4 vCPUs (AMD EPYC).", "Our DFT code, HSE06 single point with band energies (8 atoms, 75 k-points, bands at 2 k-points): 19 s on 16 vCPUs (AMD EPYC).", "Our DFT code, r²SCAN single point with band energies (8 atoms, 5×5×5 k-mesh, bands at 4 k-points): 4 s on 4 vCPUs (AMD EPYC).", "Our DFT code, r²SCAN DFPT Γ-point phonons, permittivity and Born charges with their ground state (8 atoms, 5×5×5 k-mesh, 5×5×5 k-mesh for the density and further k-points of its own for the field's response): 40 s on 16 vCPUs (Intel Xeon).", "pydefect, finite-size charge corrections, 23 runs: 2 to 3 s each on 4 vCPUs (AMD EPYC), summing to 47 s.", "Its runs, timed or not, include those on the perfect crystal, and any on an element, but not those behind its hull of competing phases."]}}